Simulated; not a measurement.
{"formula": "NbFeRuPt", "space_group": "Pmmm", "property": "relaxed structure and formation energy", "method": {"name": "r²SCAN", "program": "dft", "known_error": "On magnetic metals in our tests, it missed measured formation enthalpies by 0.08 eV per atom and volumes by 2% on average. Its competing phases and elements may have used any of our builds. Put on one zero, their energies agreed within 0.13 meV per atom in nine of ten, but about one magnetic run in fifty ended in another state."}, "notes": ["A learned potential took the relaxation's first steps, and DFT finished it. No distortion of lower symmetry was looked for, except any that an order of spins or orbitals brings, so the crystal may be unstable against one.", "The values with spin–orbit coupling rest on a further run, with no atom moved and the spins started along c. All the others leave it out.", "The hull is built from a list of measured and predicted phases of these elements, in the same method. Most of those were relaxed by a learned potential and then loosely by DFT, which in a few left the potential's cell as it was.", "In our tests the cohesive energies of 22 transition metals missed by 0.4 eV per atom on average, and a compound carries its elements' errors in proportion.", "The states at the Fermi level are averaged over about 0.1 eV.", "Our list of phases has no other structure of this formula, so none was compared.", "r²SCAN puts the magnetic metals Cr, Fe and Co too low in energy beside many of their compounds, so one that has been made can seem unstable, most of all where that element is among its competing phases. In our tests, the formation energies of CoSb, Co₂P, Zr₂Co, HfCo₂, FeGe, FeSi and Cr₃Si lay about 0.1 to 0.2 eV per atom above measured ones, but those of Pt's alloys with Cr or Fe (CrPt₃, FePt, FePt₃ and Fe₃Pt) lay about as far below.", "r²SCAN can give a metal moments that are too large, or that the real one lacks, and can choose the wrong order."], "values": {"formation_energy_eV_per_atom": -0.373, "energy_above_hull_meV_per_atom": 55, "cohesive_energy_eV_per_atom": 6.14, "band_gap_eV": 0.0, "states_at_fermi_level_per_eV_per_atom": 0.46, "unenhanced_sommerfeld_coefficient_mJ_per_K2_per_mol_of_atoms": 1.08, "density_g_per_cm3": 12.67, "volume_Å3_per_atom": 14.58, "magnetic_order": "ferromagnetic", "kind_of_order_is_decided_in_this_method": true, "net_moment_μB_per_formula_unit": 2.69, "formation_energy_with_spin_orbit_eV_per_atom": -0.37, "band_gap_with_spin_orbit_eV": 0.0, "states_at_fermi_level_with_spin_orbit_per_eV_per_atom": 0.48, "dimensions_of_bonding": 3, "is_polar": false, "nearest_neighbours_Å": {"Fe–Pt": 2.67, "Nb–Ru": 2.67}, "neighbours": {"Nb": "4 Ru at 2.67 Å, 4 Pt at 2.77 Å and 4 Fe at 2.80 Å [cuboctahedron]", "Fe": "4 Pt at 2.67 Å, 4 Ru at 2.77 Å and 4 Nb at 2.80 Å [cuboctahedron]", "Ru": "4 Nb at 2.67 Å, 4 Fe at 2.77 Å and 4 Pt at 2.80 Å [cuboctahedron]", "Pt": "4 Fe at 2.67 Å, 4 Nb at 2.77 Å and 4 Ru at 2.80 Å [cuboctahedron]"}, "shortest_distances_of_other_pairs_Å": {"Nb–Nb": 3.72, "Fe–Fe": 3.72, "Ru–Ru": 3.72, "Pt–Pt": 3.72}, "lowest_mixture_of_other_formulas": [{"formula": "NbRuPt", "space_group": "Cmmm", "share_of_atoms": 0.75, "formation_energy_eV_per_atom": -0.571, "structure_is_from": "our own calculations"}, {"formula": "Fe", "share_of_atoms": 0.25}], "energy_above_that_mixture_meV_per_atom": 55}, "structure": {"cell": {"a": 3.723, "b": 3.83, "c": 4.089}, "sites": [["Nb", "1a", 0, 0, 0], ["Fe", "1g", 0, 0.5, 0.5], ["Ru", "1f", 0.5, 0.5, 0], ["Pt", "1d", 0.5, 0, 0.5]], "relaxed_in": "r²SCAN", "before_relaxation": {"source": "a calculated one from the Alexandria database", "space_group": "Pmmm", "cell": {"a": 3.806, "b": 3.854, "c": 4.012}, "sites": [["Nb", "1a", 0, 0, 0], ["Fe", "1g", 0, 0.5, 0.5], ["Ru", "1f", 0.5, 0.5, 0], ["Pt", "1d", 0.5, 0, 0.5]]}}, "notes_on_the_results": {"notes": ["The formation energy is relative to bcc Nb, ferromagnetic bcc Fe, hcp Ru and fcc Pt."]}, "run_times": {"relaxation_and_ground_state": ["The learned potential PET-OMat, first guess at the structure, which DFT may not use (4 atoms): 11 s on 4 vCPUs (AMD EPYC).", "r²SCAN single point (4 atoms, 150 k-points, spin-polarised): 10 s on 4 vCPUs (AMD EPYC).", "r²SCAN relaxation, 4 runs (spin-polarised, 5 steps): from 12 s (4 atoms, 640 k-points) to 23 s (4 atoms, 3,640 k-points) on 16 vCPUs (AMD EPYC), summing to 64 s.", "r²SCAN single point, 16 runs (light settings): from 7 s (4 atoms, 560 k-points) to 19 s (8 atoms, 294 k-points, spin-polarised) on 4 vCPUs (AMD EPYC), summing to 3.4 min.", "r²SCAN single point, 2 runs (spin-polarised): 12 s (16 atoms, 140 k-points, light settings) and 31 s (8 atoms, 800 k-points) on 16 vCPUs (AMD EPYC).", "r²SCAN single point with band energies (4 atoms, 3,640 k-points, bands at 576 k-points, spin-polarised): 19 s on 16 vCPUs (AMD EPYC).", "r²SCAN single point with density of states (4 atoms, 2,662 k-points, spin-polarised): 16 s on 16 vCPUs (AMD EPYC).", "r²SCAN+SOC single point with density of states (4 atoms, 2,662 k-points): 39 s on 16 vCPUs (AMD EPYC).", "Together these used 63 vCPU-minutes."]}}